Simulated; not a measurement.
{"material": "amorphous Si₅₁Al₄₉ oxynitride with 47% N", "family": "silicate glasses and oxynitrides", "design": {"base": "Al", "second": "Si", "second_percent": 51, "third": null, "third_percent": 0, "fourth": null, "fourth_percent": 0, "nitrogen": 47}, "nominal_atomic_percent": {"Al": 20.24, "N": 27.59, "O": 31.11, "Si": 21.07}, "method": "One cell of this glass, which learned potentials quenched from the melt and DFT then relaxed. One cell's values scatter about the glass's. Springs kept the hot anions from pairing. So fast a quench leaves more disorder than a real glass has, and the composition may really crystallise or unmix. VASP then calculated the cells in r²SCAN+rVV10 at one k-point, without spin. A cell counts as relaxed if no force is over 0.15 eV/Å. A learned potential proposes how the ions follow a strain or a field, and directions in which it slides are pinned. That can leave one cell's modulus a fifth too high. The moduli are Voigt's averages, an upper bound. Neighbours are counted within 1.32 times the cation's usual distance to its three nearest anions, and their means are over the cations. The mean bond length averages each kind of bond's median. The formation energy is from the elements' crystals and molecules, whose runs had their own cutoff and k-meshes, with no correction. The electrons' responses are plain r²SCAN's. The spectrum is of independent electrons on a finer mesh, with the empty bands raised by HSE06's shift. Tauc's line is fitted where α is 30,000 to 200,000 per cm, and no gap is given where it ends well below the cells' lowest transitions. The index is at 633 nm, from ε∞ in a finite field, with that spectrum's dispersion.", "check_against_measurements": {"summary": "Against measurements on dense films and bulk glasses of oxides and oxynitrides, this method's mean error, and its root-mean-square error in a change, were: density 1% low and 5% (45 cases); Young's modulus 18% low and 21% (29 cases); index 1% high and 3% (34 cases); dielectric constant κ 3% low and 37% (76 cases); Tauc gap 13% low and 23% (31 cases, and 1 with no value). Over amorphous materials of all sorts, they were 1% high and 2% for 50 bond lengths, and 1% high and 13% for 53 coordination numbers. No formation energy or thermal conductivity was compared.", "properties": {"density": {"bar": "met", "least_change_taken_as_resolved": "12%"}, "Young's modulus": {"bar": "missed, with an error in a change of 21% (23% among films), against a bar of 11% and 64% for predicting no change", "least_change_taken_as_resolved": "26%"}, "refractive index": {"bar": "missed, with an error in a change of 4.1% among films, against a bar of 3.5% and 19% for predicting no change", "least_change_taken_as_resolved": "7%"}, "dielectric constant κ": {"bar": "missed, with an error in a change of 37% (45% among films), against a bar of 15% and 90% for predicting no change", "least_change_taken_as_resolved": "57%"}, "Tauc gap": {"bar": "missed, with an error in a change of 23%, against a bar of 9% and 39% for predicting no change", "least_change_taken_as_resolved": "26%"}, "mean bond length": {"bar": "missed, with an error in a change of 2.7% among films, against a bar of 2% and 22% for predicting no change", "least_change_taken_as_resolved": "4%"}, "mean coordination number": {"bar": "missed, with an error in a change of 13% (15% among films), against a bar of 10% and 69% for predicting no change", "least_change_taken_as_resolved": "17%"}}}, "atoms_in_the_cell": {"Al": 20, "N": 28, "O": 32, "Si": 22}, "density_g_per_cm3": 2.912, "youngs_modulus_gpa": 160.808, "mean_coordination": 4.19, "mean_bond_length_angstrom": 1.769, "formation_energy_ev_per_atom": -2.103, "static_dielectric_constant": 8.149, "refractive_index": 1.807, "tauc_gap_ev": 5.182, "bulk_modulus_gpa": 122.491, "shear_modulus_gpa": 62.757, "electronic_dielectric_constant": 3.194, "hse06_gap_between_levels_at_gamma_ev": 4.268, "failures": [], "structure_from_the_learned_potential": {"cubic_cell_side_angstrom": 10.57, "positions_angstrom": {"Al": [[9.043, 8.903, 1.676], [2.739, 1.472, 2.495], [2.028, 5.134, 9.614], [5.827, 8.148, 7.978], [6.93, 0.229, 1.322], [1.42, 9.357, 3.711], [0.237, 2.511, 9.867], [3.041, 8.448, 9.454], [3.92, 10.491, 7.516], [1.89, 8.427, 6.296], [4.494, 3.691, 4.308], [6.565, 9.288, 5.766], [5.524, 5.651, 2.65], [2.826, 5.2, 6.678], [2.957, 0.986, 5.05], [8.286, 10.544, 3.87], [4.986, 10.039, 10.347], [10.105, 1.19, 1.557], [0.526, 7.059, 0.307], [10.443, 6.68, 8.002]], "N": [[8.651, 0.167, 1.991], [6.805, 0.325, 10.006], [0.216, 8.586, 1.239], [8.555, 8.814, 5.957], [5.369, 6.402, 1.02], [4.006, 0.343, 3.53], [5.781, 10.096, 7.342], [10.553, 2.878, 1.089], [9.903, 2.868, 7.174], [3.573, 1.932, 0.957], [1.13, 0.366, 2.344], [9.804, 6.995, 9.62], [4.969, 8.303, 9.65], [5.624, 7.691, 6.216], [5.808, 3.672, 0.12], [5.84, 2.432, 4.644], [2.842, 2.649, 3.992], [3.434, 1.465, 6.682], [5.418, 9.366, 1.499], [2.623, 9.927, 10.55], [6.548, 10.256, 4.21], [4.319, 0.653, 9.16], [7.686, 8.235, 0.511], [6.068, 1.569, 2.106], [8.605, 1.479, 4.969], [5.583, 2.636, 8.022], [9.63, 5.339, 7.154], [2.636, 8.751, 2.475]], "O": [[10.301, 0.218, 6.804], [0.303, 8.29, 7.288], [4.658, 5.652, 4.228], [8.956, 9.496, 8.727], [0.484, 8.21, 4.742], [8.182, 3.845, 3.8], [2.909, 8.992, 7.71], [1.421, 4.216, 5.924], [7.855, 3.962, 8.793], [4.879, 3.952, 2.496], [4.682, 8.108, 3.839], [3.015, 6.894, 5.844], [4.123, 4.095, 6.029], [1.477, 5.835, 7.752], [0.945, 5.384, 0.778], [9.204, 6.327, 4.536], [7.474, 3.782, 6.211], [7.786, 1.186, 7.952], [0.67, 1.895, 5.047], [5.516, 5.316, 8.925], [2.194, 9.888, 5.249], [0.657, 4.028, 9.02], [8.886, 8.751, 3.45], [3.389, 4.883, 0.03], [7.087, 6.139, 3.121], [1.684, 1.665, 9.466], [2.025, 7.089, 9.855], [7.36, 7.48, 8.452], [3.089, 4.032, 8.093], [0.695, 4.186, 3.357], [9.385, 5.341, 2.083], [9.606, 1.122, 10.05]], "Si": [[8.363, 0.445, 9.264], [6.258, 3.82, 9.043], [4.217, 9.282, 2.823], [8.395, 7.821, 9.593], [7.482, 2.823, 4.887], [0.383, 4.27, 7.343], [0.117, 4.381, 1.796], [5.932, 7.912, 0.583], [5.649, 1.022, 3.691], [2.981, 1.068, 10.155], [1.639, 9.534, 1.325], [4.574, 7.09, 5.097], [9.915, 1.618, 6.029], [9.6, 9.383, 7.146], [6.096, 0.969, 8.367], [1.362, 3.289, 4.505], [8.579, 4.027, 7.338], [4.062, 2.929, 7.27], [4.931, 5.186, 10.484], [9.402, 7.903, 4.744], [8.448, 5.392, 3.412], [5.106, 2.722, 1.334]]}}, "structure_relaxed_by_dft": {"cubic_cell_side_angstrom": 10.554, "positions_angstrom": {"Al": [[9.036, 8.892, 1.671], [2.728, 1.467, 2.488], [2.055, 5.113, 9.569], [5.816, 8.145, 7.968], [6.899, 0.224, 1.313], [1.42, 9.352, 3.716], [0.234, 2.517, 9.845], [3.039, 8.423, 9.431], [3.922, 10.475, 7.496], [1.885, 8.414, 6.286], [4.489, 3.685, 4.305], [6.565, 9.27, 5.759], [5.5, 5.654, 2.658], [2.823, 5.2, 6.657], [2.936, 0.997, 5.05], [8.274, 10.54, 3.839], [4.931, 10.014, 10.351], [10.078, 1.182, 1.524], [0.53, 7.03, 0.298], [10.427, 6.673, 7.98]], "N": [[8.62, 0.165, 1.968], [6.79, 0.325, 9.992], [0.215, 8.58, 1.194], [8.537, 8.788, 5.965], [5.347, 6.395, 1.027], [3.987, 0.34, 3.529], [5.781, 10.08, 7.328], [10.522, 2.878, 1.083], [9.895, 2.866, 7.162], [3.571, 1.935, 0.954], [1.123, 0.364, 2.336], [9.782, 6.947, 9.606], [4.958, 8.287, 9.636], [5.615, 7.681, 6.212], [5.817, 3.67, 0.123], [5.827, 2.419, 4.641], [2.844, 2.651, 3.982], [3.413, 1.47, 6.687], [5.402, 9.354, 1.499], [2.65, 9.91, 10.538], [6.537, 10.225, 4.192], [4.327, 0.655, 9.144], [7.671, 8.207, 0.522], [6.053, 1.567, 2.107], [8.587, 1.473, 4.958], [5.578, 2.636, 8.021], [9.618, 5.337, 7.122], [2.624, 8.732, 2.472]], "O": [[10.289, 0.214, 6.777], [0.308, 8.286, 7.289], [4.645, 5.633, 4.235], [8.951, 9.488, 8.718], [0.498, 8.2, 4.756], [8.158, 3.844, 3.792], [2.913, 8.979, 7.697], [1.427, 4.204, 5.906], [7.857, 3.97, 8.79], [4.873, 3.951, 2.498], [4.673, 8.075, 3.82], [3.007, 6.885, 5.834], [4.119, 4.086, 6.026], [1.472, 5.828, 7.716], [0.959, 5.376, 0.797], [9.205, 6.323, 4.51], [7.459, 3.772, 6.208], [7.787, 1.187, 7.948], [0.674, 1.887, 5.029], [5.506, 5.321, 8.917], [2.201, 9.88, 5.249], [0.665, 4.03, 9.006], [8.915, 8.768, 3.455], [3.386, 4.846, 0.042], [7.06, 6.153, 3.137], [1.676, 1.654, 9.454], [2.03, 7.061, 9.825], [7.347, 7.473, 8.44], [3.09, 4.049, 8.093], [0.678, 4.191, 3.355], [9.35, 5.334, 2.064], [9.606, 1.111, 10.05]], "Si": [[8.353, 0.442, 9.264], [6.259, 3.824, 9.029], [4.203, 9.264, 2.822], [8.374, 7.765, 9.598], [7.464, 2.816, 4.882], [0.387, 4.269, 7.323], [0.106, 4.378, 1.79], [5.921, 7.897, 0.583], [5.634, 1.012, 3.689], [2.985, 1.074, 10.134], [1.636, 9.513, 1.314], [4.572, 7.077, 5.094], [9.899, 1.619, 6.014], [9.585, 9.372, 7.144], [6.088, 0.963, 8.369], [1.362, 3.284, 4.486], [8.57, 4.033, 7.324], [4.056, 2.928, 7.274], [4.924, 5.179, 10.48], [9.395, 7.896, 4.752], [8.423, 5.391, 3.403], [5.102, 2.725, 1.334]]}}, "run_times": ["melt and quench on the learned potential PET-MAD-S 1.6 (with VASP's single points, to correct its pressure), 6 runs (99 to 104 atoms): 5,234 to 5,601 s each on 4 vCPUs (Intel Xeon).", "r²SCAN+rVV10 relaxation in VASP, 6 runs (99 to 104 atoms): 271 to 481 s each on 16 vCPUs (AMD EPYC).", "r²SCAN response to a field in VASP, 4 runs (99 to 104 atoms): 758 to 965 s each on 16 vCPUs (AMD EPYC).", "r²SCAN+rVV10 force constants in VASP, 4 runs (99 to 104 atoms): 463 to 754 s each on 16 vCPUs (AMD EPYC, Intel Xeon).", "r²SCAN+rVV10 elastic constants in VASP, 6 runs (99 to 104 atoms): 700 to 1,622 s each on 16 vCPUs (AMD EPYC).", "HSE06 levels in VASP, 4 runs (99 to 104 atoms): 129 to 225 s each on 16 vCPUs (AMD EPYC).", "r²SCAN optical spectrum in VASP, 4 runs (99 to 104 atoms): 483 to 590 s each on 16 vCPUs (AMD EPYC)."]}